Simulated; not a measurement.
{"step": "Zr(CH3)Cp2* → ZrCp2* + CH3*", "abbreviations": {"Cp": "cyclopentadienyl, C5H5"}, "face": "ZrSi₂(021)", "about": "Part of a network of reactions for the thermal atomic layer deposition of ZrSi2 on itself. The slab was cut from the crystal at rev-vdW-DF2's lattice (a = 3.698, b = 14.789, c = 3.674 Å), and is 8.9 Å thick, with its lowest 56% of atoms held and Si outermost. In rev-vdW-DF2 it had the lowest surface energy, by only 2.8%, of 36 endings of 9 low-index faces that aren't polar, each in its smallest cell, at chemical potentials midway between those of the film's equilibria with its two neighbouring solids. In rev-vdW-DF2's tests of this slab with Cl, CO and an adatom, a finer k-mesh than the energies' moved an energy of adsorption by up to 0.02 eV (1.3%), a wider cell (where the site was the same) by 0.03 eV (2.3%), and more held layers by 0.10 eV (7.1%), where the percentages are of those energies' mean size. By rev-vdW-DF2's static energies this ending would take up more Si even at the film's Si-poor limit, so a lone fragment here binds to a face that would probably be partly covered.", "method": "Plane-wave PAW DFT in our DFT code. rev-vdW-DF2 made the structures and vibrations, from starts that learned potentials proposed, and r²SCAN+rVV10, optB88-vdW and RPBE are single points on those structures. optB88-vdW is close kin to rev-vdW-DF2, so their agreement shows little, and RPBE has no dispersion, so it binds large fragments too weakly. A star marks what is adsorbed. Each fragment is alone in its cell on a clean face, where a film that grows is crowded and rough. Energies are electronic, with no zero-point energy unless they say so. The slab is Zr30Si60, with its lowest 50 atoms held, in a cell of 1.53 nm² by 27.5 Å, with a dipole correction. Its k-mesh is 2×2 shifted for structures and 2×2 shifted for energies, which are extrapolated from a Gaussian smearing of 0.2 eV. Each energy had a search for lower electronic states. rev-vdW-DF2's also tested for a magnet, and the other methods have spin only where it found one. Wavenumbers are with the slab held still, so by the reduced mass the stretch of a bond to one of its atoms is too low, by up to about half where that atom is much the lighter. Reactants and products are each at their lowest found, and apart, from runs that aren't among those timed here. Atoms count as bonded within 1.22 times the sum of their covalent radii plus 0.1 Å, and hollows of different stacking aren't told apart.", "search": "The learned potential PET-MAD began 18 scans and 40 guesses with the bonds half made, and refined the lowest, which it also tried at 24 other places. Another learned potential climbed from 32 copies of the lowest tops. DFT tried 3 of the lowest paths, and a lower one may exist. Moves between sites and conformers are taken to be faster than the step. One calculator jumped between all these structures, which is the likely cause of any warning on its trajectory's energy.", "known_errors": ["Against 15 barriers of small molecules on Ru, Rh, Ir and NiAl, derived from measurements (three are those of functionals that match molecular beams, one of them RPBE), the mean absolute error was 0.41 eV (46% of the mean size) in rev-vdW-DF2, 0.50 (55%) in r²SCAN+rVV10, 0.35 (39%) in optB88-vdW and 0.16 (18%) in RPBE. On average rev-vdW-DF2 put the 7 from the gas 0.56 eV (77%) too low, the 5 splittings on the surface 0.29 eV (31%) too low and the 3 recombinations 0.28 eV (22%) too high. In rev-vdW-DF2, 29 differences between them of over 0.2 eV (0.87 on average) were 58% off, and 86% had the right sign. So rev-vdW-DF2 missed our pass mark (0.2 eV and 25%, with differences under 50% off and 85% right in sign). RPBE met it. Trends between faces are barely tested. No measured case had a halogen, a precursor or a large ligand, or was on Mo or a silicide.", "In all 26 whole reactions that were checked against tabulated enthalpies (of metal halides, carbonyls and RuO₄), all four methods put the way from the gaseous precursor to the film too far uphill, by a mean 1.6 to 1.9 eV a molecule (47% to 57% of the mean size). Their spread doesn't show this error, and how it's shared among the steps is unknown.", "A random 162 steps were searched again on PET-MAD alone, about three times as hard and from another seed. In rev-vdW-DF2 its top was over 0.1 eV lower (about 14% of a typical barrier) in 24, and that much higher in 11. Only 10 of the lower ones were converged saddles that lead to the products, and those were at most 0.5 eV lower.", "As a test of the program alone, VASP made r²SCAN+rVV10 single points on the same structures for 1099 steps of smaller fragments without spin. Its barriers differed from our DFT code's by a mean 0.004 eV (0.6% of their mean size), and by at most 0.03."], "outcome": "The top is a saddle that was converged on DFT's forces, with a negative curvature along its mode. DFT relaxations from its two sides gave the structures before and after it. Those could stop at 0.05 eV/Å, so either may be a shelf and no true minimum.", "reaction_energy_eV": {"rev-vdW-DF2": -1.15, "r²SCAN+rVV10": -1.2, "optB88-vdW": -1.13, "RPBE": -1.25, "range": "0.12 eV, 10% of their mean size (0.07 eV without RPBE)", "signs": "agree"}, "in_rev-vdW-DF2": {"apart": {"Zr(CH3)Cp2*": "Zr to 2 Si; C to 1 Si and 1 Zr", "ZrCp2*": "Zr to 2 Si and 2 Zr", "CH3*": "C to 1 Si and 1 Zr; H to 1 Zr"}, "along_the_path": {"before": {"eV_against_the_top_on_the_structures_mesh": -0.21, "parting_Zr1–C2_Å": 2.69, "bonded": "Zr to 2 Si; C to 1 Si"}, "top": {"eV_against_the_top_on_the_structures_mesh": 0.0, "parting_Zr1–C2_Å": 3.3, "bonded": "Zr to 2 Si; C to 1 Si"}, "after": {"eV_against_the_top_on_the_structures_mesh": -0.68, "parting_Zr1–C2_Å": 4.16, "bonded": "Zr to 2 Si; C to 1 Si and 2 Zr; H to 1 Zr (×2)"}}, "at_the_top": {"bonds_to_the_slab_Å": {"Zr1–Si(s)": [2.78, 2.94], "C2–Si(s)": [1.99]}, "own_bonds_Å": {"Zr1–C6": 2.54, "Zr1–C8": 2.55, "C6–C8": 1.41, "Zr1–C10": 2.52, "C8–C10": 1.42, "Zr1–C12": 2.53, "C10–C12": 1.43, "Zr1–C14": 2.53, "C6–C14": 1.42, "C12–C14": 1.42, "Zr1–C16": 2.53, "Zr1–C18": 2.53, "C16–C18": 1.42, "Zr1–C20": 2.55, "C18–C20": 1.42, "Zr1–C22": 2.54, "C20–C22": 1.41, "Zr1–C24": 2.53, "C16–C24": 1.42, "C22–C24": 1.42}, "bader_charge_e": 0.14, "bader_charges_e": {"Zr1": 1.73, "C2": -0.62, "C6": -0.18, "C8": -0.15, "C10": -0.15, "C12": -0.13, "C14": -0.15, "C16": -0.15, "C18": -0.15, "C20": -0.13, "C22": -0.16, "C24": -0.19}, "work_function_eV": {"clean": 4.93, "with_it": 3.65}, "largest_move_of_a_slab_atom_Å": 0.26, "structure_Å": "Zr1 0.00 0.00 2.09; C2 -2.32 -2.34 1.94; H3 -1.97 -1.85 2.87; H4 -2.11 -3.41 2.04; H5 -3.41 -2.20 1.89; C6 1.86 -1.74 2.10; H7 2.24 -2.23 1.21; C8 0.84 -2.26 2.93; H9 0.26 -3.15 2.74; C10 0.73 -1.40 4.06; H11 0.05 -1.55 4.90; C12 1.70 -0.37 3.92; H13 1.90 0.42 4.65; C14 2.39 -0.57 2.70; H15 3.20 0.04 2.30; C16 -0.62 2.44 2.36; H17 -0.22 3.18 1.67; C18 -0.05 2.04 3.59; H19 0.88 2.41 4.00; C20 -0.93 1.10 4.20; H21 -0.79 0.63 5.17; C22 -2.03 0.89 3.33; H23 -2.88 0.24 3.50; C24 -1.84 1.73 2.20; H25 -2.57 1.86 1.40; Si(s) 0.98 1.02 -0.30; Si(s) -1.53 -1.68 0.24"}}, "notes": ["Whatever has over nine atoms other than H is in a wider cell than the rest. Each energy is taken against its own cell's clean slab."], "run_times": ["a search for a fragment's poses with the learned potential PET-MAD (115 atoms): 1,042 s on 16 vCPUs (AMD EPYC).", "a search for a step's saddles with the learned potential PET-MAD (115 atoms): 2,440 s on 16 vCPUs (Intel Xeon).", "rev-vdW-DF2 search for a saddle and its ends in our DFT code, with the learned potential PET-MAD choosing the steps, 2 runs (115 atoms): 603 to 7,555 s each on 16 vCPUs (AMD EPYC, Intel Xeon).", "rev-vdW-DF2 relaxation of a slab in our DFT code (90 atoms): 52 s on 16 vCPUs (AMD EPYC).", "rev-vdW-DF2 single point on a slab in our DFT code, with a search for lower electronic states, 3 runs (90 to 115 atoms): 38 to 246 s each on 16 vCPUs (AMD EPYC, Intel Xeon).", "r²SCAN+rVV10 single point on a slab in our DFT code, with a search for lower electronic states, 2 runs (90 to 115 atoms): 129 to 181 s each on 16 vCPUs (AMD EPYC, Intel Xeon).", "optB88-vdW single point on a slab in our DFT code, with a search for lower electronic states, 2 runs (90 to 115 atoms): 42 to 48 s each on 16 vCPUs (AMD EPYC, Intel Xeon).", "RPBE single point on a slab in our DFT code, with a search for lower electronic states, 2 runs (90 to 115 atoms): 39 to 57 s each on 16 vCPUs (AMD EPYC).", "searches for saddles and their ends with a learned potential, and not DFT (115 atoms): 27 s on one shared H100.", "rev-vdW-DF2 force constants of an adsorbate by finite differences in our DFT code, 5 runs (115 atoms): 902 to 2,857 s each on 16 vCPUs (AMD EPYC, Intel Xeon)."]}